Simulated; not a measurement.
{"formula": "Mg8Ni2In", "space_group": "C2/m", "property": "plasma frequency and Fermi velocity", "method": {"name": "r²SCAN", "program": "The DFT code and BoltzTraP2 26.3.1", "known_error": "In our tests on 28 metals, its plasma frequencies missed the measured ones by 13% in the median and were mostly too high, most of all in the magnets Fe and FeSn, at 1.7 and 2.6 times the measured."}, "notes": ["BoltzTraP2 interpolated the bands from 6132 irreducible k-points. The sums over the Fermi surface are at 300 K, without spin–orbit coupling. The plasma frequency is Drude's, unscreened. All electrons are taken to have one mean free path λ, which isn't calculated. Correlations that make electrons heavier are left out."], "values": {"plasma_frequency_eV": 4.93, "rms_fermi_velocity_1e5_m_per_s": 7.06, "resistivity_times_mean_free_path_1e-16_ohm_m2": 15.4, "lowest_plasma_frequency_eV": 4.1, "highest_plasma_frequency_eV": 5.53, "resistivity_times_mean_free_path_along_best_axis_1e-16_ohm_m2": 13.0, "resistivity_times_mean_free_path_along_worst_axis_1e-16_ohm_m2": 20.0}, "structure": {"cell": {"a": 14.791, "b": 4.426, "c": 6.928, "beta": 113.1}, "sites": [["Mg", "4i", 0.1181, 0, 0.4723], ["Mg", "4i", 0.1826, 0, 0.9327], ["Mg", "4i", 0.3285, 0, 0.7463], ["Mg", "4i", 0.4604, 0, 0.2677], ["Ni", "4i", 0.2982, 0, 0.3355], ["In", "2a", 0, 0, 0]], "relaxed_in": "r²SCAN", "starting_structure": "a calculated one from the Alexandria database"}, "ground_state": {"method": "r²SCAN", "program": "dft", "energy_above_hull_meV_per_atom": 40, "magnetic_order": "none"}, "notes_on_the_results": {"notes": ["The plasma frequency is 5.53 eV along b, 5.06 at 8° from the normal to the ab plane and 4.10 at 8° from a, with a root mean square of 4.93. On their own k-mesh, these sums have 0.35 states per eV and atom at the Fermi level.", "The resistivity times λ is 13.0 × 10⁻¹⁶ Ω m² along b, 14.8 at 5° from the normal to the ab plane and 20.0 at 5° from a, with a harmonic mean of 15.4."]}, "run_times": {"this_property": ["r²SCAN single point with band energies, 13 runs (11 atoms, 225 k-points): from 9 s (bands at 112 k-points) to 35 s (bands at 1,533 k-points) on 16 vCPUs (AMD EPYC), summing to 5.3 min.", "BoltzTraP2, band interpolation and Boltzmann transport, 4 runs (11 atoms, 7 bands): from 14 s (112 irreducible k-points) to 44 s (2,071 irreducible k-points) on 4 vCPUs (AMD EPYC), summing to 99 s.", "BoltzTraP2, band interpolation and Boltzmann transport (11 atoms, 7 bands, 6,132 irreducible k-points): 2.7 min on 32 vCPUs (Intel Xeon).", "Together these used 3.0 vCPU-hours."]}}